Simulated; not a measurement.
{"reaction": "[In(H₂O)₆]³⁺ + H₂NSO₃⁻ ⇌ [In(H₂NSO₃)(H₂O)₅]²⁺ + H₂O", "what": "Binding of H₂NSO₃⁻, to give In(III) with 1 × sulfamate, at a net charge of +2", "ligand": {"name": "sulfamate", "as_a_neutral_molecule": "H₃NSO₃", "SMILES_without_its_movable_protons,_and_with_its_donors_numbered": "[O-:1]S([NH2:4])(=[O:2])=[O:3]"}, "about": "An equilibrium in water at 25 °C and infinite dilution, of the sort that decides what wet etches, cleans and polishes dissolve and keep in solution. A complex here has one central atom, and is given in its lowest form found, with whatever number of bound waters that has. Ions and ligands are crossed to fill series, so many of these species would really precipitate, polymerise or react further, or form too slowly to be seen, and none of that is considered.", "series": ["Binding of H₂NSO₃⁻, to give M(III) with 1 × sulfamate, at a net charge of +2", "Binding of L, with a charge of −1, to give In(III) with 1 × L, at a net charge of +2", "Binding of H₂NSO₃⁻, to give In(III) with n × sulfamate, at a net charge of +3 − n"], "method": {"solvent": "There are two models of the water, both inside a continuum. The fuller one gives each solute 12 explicit outer waters, beyond any that are bound to its centre. The other has no outer waters. The continuum has no hydrogen bonds, and hydrates small or highly charged ions too weakly, so without outer waters a reaction that neutralises charge is often too favourable by many powers of ten.", "structures": "The learned potential OrbMol-v2, with a cheap continuum and corrections from DFT, searched the number of bound waters, the donors, the protons' places, the shape and the conformation. The lowest forms were then relaxed in B3LYP-D4 by PySCF, in C-PCM water with SMD's radii, with def2-SVP on H to F, def2-TZVP on heavier atoms (less the main groups' f functions), and diffuse functions on N, chalcogens and halogens. They were ranked by their free energy in ωB97M-V, the main method, less 8 kJ/mol for each bound water, which is our estimate of its gain from outer waters. The lowest was given outer waters, as were any close second and any likely form with one or two more bound waters, which may last only among outer ones. The lowest of those was then taken, by that method and the potential's vibrations, or by DFT's own where those were in doubt. It's used in every method. The model with no outer waters uses the form from which that cluster was begun, which needn't be its own lowest. Except under its clusters, a species is described below as it is with no outer waters.", "outer_waters": "The learned potential searched about 250 arrangements of the outer waters on that form, and B3LYP-D4 relaxed the whole of the likeliest cluster in which the solute keeps its protons and ligands. Its vibrations are from one-sided differences of DFT's forces, less the potential's estimate of their anharmonic error. A solute X has the chemical potential of X(H₂O)₁₂, less that of (H₂O)₁₂ at a twelfth of the liquid's concentration. One minimum so stands for the liquid's many arrangements. Bound waters may come off as it relaxes, which leaves more than 12 outer ones, and those further ones are subtracted at water's own chemical potential. The solute's conformation isn't searched again among the waters, so it may keep an inner hydrogen bond that they would really open. A free ligand, or an ion with only water's ligands, usually has the mean of two or three independent searches. Any CCSD(T) value with outer waters is ωB97M-V's, plus what CCSD(T) changes in the reaction without them, in which each proton is for this counted as H₃O⁺ less H₂O. There is none if a species has another form among the waters.", "free_energies": "All methods share the terms for nuclear motion: a rigid rotor with B3LYP-D4's unscaled harmonic vibrations, from differences of its forces, with Grimme's free-rotor entropy for modes under about 100 cm⁻¹. Small imaginary wavenumbers, which waters' nearly free turns often give, count as real. The terms include the spin's multiplicity and the symmetry number, which for a complex and its clusters is that of its donors on the nearest ideal polyhedron, halved if it's chiral and its ligand isn't. A linear complex has the whole molecule's, if that is larger. Other forms, conformers and orbital degeneracy aren't counted. Solutes are at 1 mol/L, and water is the pure liquid.", "energies": "Final energies are single points by PySCF, in the def2-TZVPD basis with density fitting, in SMD's continuum of water at 25 °C, with SMD18's radii for Br and I and at least 2 Å for each metal. Elements past Kr have def2's scalar-relativistic core potentials, and there is no other relativity, no spin–orbit coupling and no counterpoise correction. The second continuum is C-PCM, with 1.2 times the van der Waals radii (1.32 Å for H, and at least 2.4 Å for metals) and no surface tensions. The values in a vacuum are on the same structures. There most ions with two or more negative charges don't bind their last electrons, which only the basis holds in. CCSD(T) is a composite estimate of its basis limit in a vacuum, with ωB97M-V's solvation energy added: Hartree–Fock in quadruple zeta, MP2's correlation extrapolated from triple and quadruple zeta (both by PySCF), and Psi4's DLPNO-CCSD(T) less its local MP2 in triple zeta, with its normal cut-offs, but for a tight one on pairs and looser ones on triples. The bases are jun-cc-pV(n+d)Z for H, B to F and Al to Cl, cc-pwCVnZ for the d block, and aug-cc-pwCVnZ less its highest diffuse shell for the heavier p block, with core potentials from Cu on. The d block's outer cores and the heavier p block's d shells are correlated, and other cores are frozen. On 14 small reactions of ours, the local approximation was 0.014 eV (0.6% of their mean size) from canonical CCSD(T) on average, and at most 0.04 eV (3%), and bound every complex a little too weakly.", "water": "With outer waters, a water molecule's chemical potential is the step from (H₂O)₁₂ to (H₂O)₁₃, by the means of about 16 searches of each. Without them, it's that of one molecule in the continuum, at 55.34 mol/L.", "properties": "Charges, spins and Wiberg's bond orders are of ωB97M-V's orbitals in SMD, in intrinsic atomic orbitals that are built on the free atoms' Hartree–Fock orbitals. The frontier levels are that calculation's too, where the lowest empty one is often a diffuse state, and the dipole is about the centre of mass.", "tests": "Of 464 species that were searched again with twice the starts, 13 came out over 14 kJ/mol lower with outer waters, which is 2.5 powers of ten in a constant, and 13 as much higher. The largest fall was 25 kJ/mol. Of 925 searches of outer waters on ions that had several, 1 ended over 25 kJ/mol above their middle one, or the lower of two. Such a stray is left out, but wouldn't be noticed in a complex with a ligand, which nearly always has only one. In 189 reactions with no outer waters, ωB97M-V/def2-QZVPPD was 2.9 kJ/mol from the main method on average (4.2% of their free energies' mean size). In 189 reactions with no outer waters, ωB97M-V by Psi4 was 0.9 kJ/mol from the main method on average (1.3% of their free energies' mean size).", "runs": "The runs below include those on rival forms, whose warnings needn't apply to the forms that are used."}, "results": [{"model": "with 12 outer waters", "equation": "[In(H₂O)₆]³⁺ + H₂NSO₃⁻ ⇌ [In(H₂NSO₃)(H₂O)₅]²⁺ + H₂O", "known_error": "Against 553 binding constants that were measured, or follow from measured constants, ωB97M-V's values with 12 outer waters were 2.5 powers of ten off on average (50% of their mean size), with a mean error of +1.8. The other methods' average misses were: PBE0-D3(BJ) 3.3, r²SCAN-D4 2.9, CCSD(T) 2.5 (on 131). Between like-charged cases that differ only in the ion or the ligand, the 2741 changes were off by 67% of their measured mean size, and 92% of the 1754 of a power of ten or more had the right sign. Within one oxidation state, the 2708 changes were off by 67% of their measured mean size, and 92% of the 1736 of a power of ten or more had the right sign. The check of ωB97M-V, whose marks were 2 powers of ten, 50% and 85%, was missed. For the 270 with a ligand that we class, like this one, as binding by one donor, the mean error was +0.3, with a standard deviation of 1.9. For the 51 with this case's charges, the mean error was +0.3, with a standard deviation of 2.1. For the 17 with this ion, the mean error was +0.4, with a standard deviation of 2.4. Too few have this ligand to give an error for those.", "scatter": "Independent searches of one solute's outer waters scatter by about 6 kJ/mol, which here is a standard deviation of about 1.4 in the value.", "log₁₀ K of binding": {"ωB97M-V": -0.8, "PBE0-D3(BJ)": 0.5, "r²SCAN-D4": -0.5, "CCSD(T)": 0.2}, "agreement": "The 4 methods differ in sign, and span 1.3. They share the structures and the model of the water, whose errors aren't in that spread."}, {"model": "with no outer waters", "equation": "[In(H₂O)₆]³⁺ + H₂NSO₃⁻ ⇌ [In(H₂NSO₃)(H₂O)₅]²⁺ + H₂O", "known_error": "Against 553 binding constants that were measured, or follow from measured constants, ωB97M-V's values with no outer waters were 9.3 powers of ten off on average (185% of their mean size), with a mean error of +9.3. The other methods' average misses were: PBE0-D3(BJ) 10.0, r²SCAN-D4 10.1, LC-ωPBE-D3(BJ) 10.4, CCSD(T) 9.1 (on 188). Between like-charged cases that differ only in the ion or the ligand, the 2741 changes were off by 121% of their measured mean size, and 93% of the 1754 of a power of ten or more had the right sign. Within one oxidation state, the 2708 changes were off by 120% of their measured mean size, and 93% of the 1736 of a power of ten or more had the right sign. The check of ωB97M-V, whose marks were 2 powers of ten, 50% and 85%, was missed. For the 270 with a ligand that we class, like this one, as binding by one donor, the mean error was +6.9, with a standard deviation of 5.1. For the 51 with this case's charges, the mean error was +10.5, with a standard deviation of 5.4. For the 17 with this ion, the mean error was +11.2, with a standard deviation of 5.1. Too few have this ligand to give an error for those.", "log₁₀ K of binding": {"ωB97M-V": 3.1, "PBE0-D3(BJ)": 4.7, "r²SCAN-D4": 4.5, "LC-ωPBE-D3(BJ)": 3.6, "CCSD(T)": 4.0}, "agreement": "The 5 methods agree in sign, and span 1.6, or 52% of ωB97M-V's value. They share the structures and the model of the water, whose errors aren't in that spread.", "in_another_continuum": {"ωB97M-V in C-PCM": 9.1}}], "free_energy's_parts_kJ_per_mol": {"ωB97M-V energy in a vacuum": -1150.4, "ωB97M-V SMD solvation": 1106.1, "B3LYP-D4 nuclear motion, with spin and symmetry": 26.9, "total with no outer waters": -17.5, "ωB97M-V change to the model with outer waters": 21.8, "total with 12 outer waters": 4.3}, "species": [{"species": "[In(H₂O)₆]³⁺", "spin": "singlet", "coordination_number": 6, "shape": "octahedral", "bonds_to_the_centre": [{"donor": "H₂O", "B3LYP-D4_lengths_Å": [2.191, 2.192, 2.193, 2.193, 2.197, 2.199], "ωB97M-V_bond_orders": [0.33, 0.33, 0.33, 0.33, 0.33, 0.33]}], "ωB97M-V_charges_e": {"In": 1.79, "H₂O, on average": 0.2}, "most_positive_proton": {"on": "O", "ωB97M-V_charge_e": 0.451, "B3LYP-D4_bond_length_Å": 0.974}, "ωB97M-V_levels_eV": {"highest filled": -13.05, "lowest empty": -0.287}, "ωB97M-V_dipole_D": 6.04, "ωB97M-V_SMD_solvation_energy_kJ_per_mol": -1974.4, "CCSD_T1_diagnostic": 0.0109, "B3LYP-D4_zero_point_energy_kJ_per_mol": 389.9, "symmetry_number": 24, "searched": {"relaxations by the learned potential": 264, "constitutions ranked by DFT": 9, "forms that DFT began to relax": 6}, "other_forms": [{"form": "[In(H₂O)₇]³⁺", "spin": "singlet", "shape": "capped trigonal prismatic", "donors": {"H₂O": 7}, "free_energy_above_it_with_no_outer_waters_kJ_per_mol": {"ωB97M-V": 15.3, "PBE0-D3(BJ)": 21.7, "r²SCAN-D4": 11.4, "LC-ωPBE-D3(BJ)": 23.9}}, {"form": "[In(H₂O)₈]³⁺", "spin": "singlet", "shape": "square antiprismatic", "donors": {"H₂O": 8}, "free_energy_above_it_with_no_outer_waters_kJ_per_mol": {"ωB97M-V": 23.5, "PBE0-D3(BJ)": 35.5, "r²SCAN-D4": 18.6, "LC-ωPBE-D3(BJ)": 40.1}}], "forms_compared_with_outer_waters": {"about": "Each is from its own search, and as DFT left it. Their free energies are by ωB97M-V and the learned potential's vibrations, and are unsure by about 10 kJ/mol. ", "forms": [{"form": "[In(H₂O)₆]³⁺", "spin": "singlet", "shape": "octahedral", "donors": {"H₂O": 6}, "free_energy_kJ_per_mol": 0}, {"form": "[In(H₂O)₈]³⁺", "spin": "singlet", "shape": "dodecahedral", "donors": {"H₂O": 8}}]}, "its_clusters_with_outer_waters": [{"hydrogen_bonds_given_to_the_outer_waters": 12, "hydrogen_bonds_taken_from_them": 3, "ωB97M-V_charge_on_them_e": 0.91, "B3LYP-D4_bonds_to_the_centre_Å": {"H₂O": [2.196, 2.199, 2.2, 2.203, 2.204, 2.215]}, "ωB97M-V_chemical_potential_less_that_with_no_outer_waters_kJ_per_mol": -68.6}, {"hydrogen_bonds_given_to_the_outer_waters": 12, "hydrogen_bonds_taken_from_them": 2, "ωB97M-V_charge_on_them_e": 0.98, "B3LYP-D4_bonds_to_the_centre_Å": {"H₂O": [2.168, 2.185, 2.198, 2.198, 2.219, 2.233]}, "ωB97M-V_chemical_potential_less_that_with_no_outer_waters_kJ_per_mol": -74.7}]}, {"species": "H₂NSO₃⁻", "spin": "singlet", "most_positive_proton": {"on": "N", "ωB97M-V_charge_e": 0.327, "B3LYP-D4_bond_length_Å": 1.023}, "ωB97M-V_most_negative_donor's_charge_e": -1.08, "ωB97M-V_levels_eV": {"highest filled": -9.889, "lowest empty": 1.047}, "ωB97M-V_dipole_D": 5.49, "ωB97M-V_SMD_solvation_energy_kJ_per_mol": -295.9, "CCSD_T1_diagnostic": 0.0154, "B3LYP-D4_zero_point_energy_kJ_per_mol": 103.3, "symmetry_number": 1, "searched": {"relaxations by the learned potential": 176, "constitutions ranked by DFT": 1, "forms that DFT began to relax": 1}, "its_clusters_with_outer_waters": [{"hydrogen_bonds_given_to_the_outer_waters": 2, "hydrogen_bonds_taken_from_them": 6, "ωB97M-V_charge_on_them_e": -0.24, "ωB97M-V_chemical_potential_less_that_with_no_outer_waters_kJ_per_mol": 7.6}, {"hydrogen_bonds_given_to_the_outer_waters": 2, "hydrogen_bonds_taken_from_them": 6, "ωB97M-V_charge_on_them_e": -0.25, "ωB97M-V_chemical_potential_less_that_with_no_outer_waters_kJ_per_mol": 9.0}, {"hydrogen_bonds_given_to_the_outer_waters": 2, "hydrogen_bonds_taken_from_them": 7, "ωB97M-V_charge_on_them_e": -0.27, "ωB97M-V_chemical_potential_less_that_with_no_outer_waters_kJ_per_mol": 6.2}]}, {"species": "[In(H₂NSO₃)(H₂O)₅]²⁺", "spin": "singlet", "coordination_number": 6, "shape": "octahedral", "opposite_each_other": ["H₂O and H₂O", "H₂O and H₂O", "H₂O and amide N of H₂NSO₃"], "bonds_to_the_centre": [{"donor": "amide N of H₂NSO₃", "B3LYP-D4_lengths_Å": [2.279], "ωB97M-V_bond_orders": [0.37]}, {"donor": "H₂O", "B3LYP-D4_lengths_Å": [2.199, 2.202, 2.202, 2.207, 2.208], "ωB97M-V_bond_orders": [0.32, 0.33, 0.33, 0.33, 0.33]}], "ωB97M-V_charges_e": {"In": 1.71, "H₂NSO₃": -0.6, "H₂O, on average": 0.18}, "most_positive_proton": {"on": "O", "ωB97M-V_charge_e": 0.45, "B3LYP-D4_bond_length_Å": 0.974}, "ωB97M-V_levels_eV": {"highest filled": -10.984, "lowest empty": -0.165}, "ωB97M-V_dipole_D": 27.39, "ωB97M-V_SMD_solvation_energy_kJ_per_mol": -1133.4, "CCSD_T1_diagnostic": 0.0138, "B3LYP-D4_zero_point_energy_kJ_per_mol": 438.8, "symmetry_number": 4, "searched": {"relaxations by the learned potential": 220, "constitutions ranked by DFT": 25, "forms that DFT began to relax": 9}, "other_forms": [{"form": "[In(H₂NSO₃)(H₂O)₆]²⁺", "spin": "singlet", "shape": "pentagonal bipyramidal", "donors": {"amide N of H₂NSO₃": 1, "H₂O": 6}, "free_energy_above_it_with_no_outer_waters_kJ_per_mol": {"ωB97M-V": 18.3, "PBE0-D3(BJ)": 24.7, "r²SCAN-D4": 16.3, "LC-ωPBE-D3(BJ)": 26.6}}], "B3LYP-D4_harmonic_wavenumbers_cm⁻¹": "38 43 58 70 74 75 96 109 111 121 126 128 141 165 187 220 308 321 330 342 350 380 381 394 448 476 485 506 520 551 570 622 627 650 663 675 680 700 823 850 1038 1117 1124 1219 1252 1530 1572 1579 1584 1584 1588 3409 3416 3430 3487 3709 3714 3716 3759 3760 3782 3788 3790", "B3LYP-D4_atoms_Å": "In 0.000 0.000 0.000; O -0.587 3.170 -1.584; S -0.012 2.301 -2.602; N -0.555 0.716 -2.092; O 1.437 2.171 -2.528; O -0.539 2.488 -3.932; H -0.202 0.021 -2.765; H -1.583 0.690 -2.159; O 2.042 0.772 -0.283; O -0.630 1.938 0.851; O 0.726 -1.934 -0.754; O -1.966 -0.960 0.289; O 0.594 -0.584 2.038; H 1.654 -2.137 -0.538; H -1.492 1.917 1.303; H -2.731 -0.458 -0.048; H 0.205 -2.711 -0.483; H 2.396 1.267 0.476; H -2.172 -1.176 1.216; H 0.137 -0.111 2.756; H 0.514 -1.533 2.241; H 2.084 1.377 -1.065; H -0.709 2.600 0.121", "forms_compared_with_outer_waters": {"about": "Each is from its own search, and as DFT left it. Their free energies are by ωB97M-V and the learned potential's vibrations, and are unsure by about 10 kJ/mol. ", "forms": [{"form": "[In(H₂NSO₃)(H₂O)₅]²⁺", "spin": "singlet", "shape": "octahedral", "donors": {"amide N of H₂NSO₃": 1, "H₂O": 5}, "free_energy_kJ_per_mol": 0}, {"form": "[In(H₂NSO₃)(H₂O)₆]²⁺", "spin": "singlet", "shape": "pentagonal bipyramidal", "donors": {"amide N of H₂NSO₃": 1, "H₂O": 6}, "free_energy_kJ_per_mol": 8}]}, "its_clusters_with_outer_waters": [{"hydrogen_bonds_given_to_the_outer_waters": 10, "hydrogen_bonds_taken_from_them": 4, "ωB97M-V_charge_on_them_e": 0.71, "B3LYP-D4_bonds_to_the_centre_Å": {"amide N of H₂NSO₃": [2.28], "H₂O": [2.192, 2.195, 2.197, 2.21, 2.233]}, "ωB97M-V_chemical_potential_less_that_with_no_outer_waters_kJ_per_mol": -51.3}], "the_first_cluster's_B3LYP-D4_atoms_Å": "In 0.000 0.000 0.000; O -1.121 3.008 -1.598; S 0.039 2.521 -2.350; N -0.005 0.822 -2.127; O 1.310 2.898 -1.744; O -0.053 2.752 -3.776; H 0.865 0.431 -2.552; H -0.797 0.401 -2.666; O 1.975 0.971 0.192; O -0.871 1.822 0.859; O 1.107 -1.769 -0.793; O -1.953 -0.981 -0.218; O 0.162 -0.940 1.974; H 1.580 -2.233 -0.055; H -1.550 1.690 1.581; H -2.661 -0.505 -0.750; H 0.468 -2.400 -1.222; H 2.198 1.240 1.138; H -2.340 -1.184 0.677; H 0.253 -0.309 2.743; H 0.932 -1.574 1.987; H 1.988 1.783 -0.357; H -1.238 2.401 0.156; O 3.710 3.915 3.155; H 3.104 4.667 3.058; H 4.081 4.016 4.046; O -2.589 -1.393 2.345; H -3.084 -2.140 2.716; H -1.642 -1.572 2.510; O -3.811 0.103 -1.731; H -4.707 -0.250 -1.624; H -3.901 1.092 -1.813; O 0.158 0.866 3.938; H -0.768 1.155 3.763; H 0.168 0.530 4.848; O -2.387 1.278 2.947; H -2.679 0.344 2.830; H -3.162 1.786 3.229; O 2.555 1.484 2.686; H 2.940 2.370 2.896; H 1.726 1.395 3.206; O 4.124 -0.759 2.353; H 3.605 0.054 2.569; H 4.597 -0.987 3.167; O 2.398 -0.521 -2.995; H 3.192 -0.015 -2.762; H 2.219 -1.083 -2.214; O 2.257 -2.510 1.543; H 3.016 -1.942 1.852; H 2.383 -3.388 1.934; O -3.843 2.764 -2.070; H -2.884 2.934 -1.942; H -4.286 3.279 -1.379; O -1.926 -0.692 -3.615; H -2.708 -0.476 -3.060; H -1.610 -1.545 -3.259; O -0.981 -2.918 -1.981; H -1.243 -3.851 -1.996; H -1.543 -2.486 -1.303"}], "run_times": ["a search by a learned potential (OrbMol-v2, with a cheap continuum), with single points by B3LYP-D4 in C-PCM water in PySCF, 3 runs (3 to 25 atoms): 18 to 179 s each on 8 vCPUs (AMD EPYC).", "relaxation of the likeliest forms by B3LYP-D4 in C-PCM water, in PySCF, 3 runs (19 to 26 atoms): 99 to 994 s each on 8 vCPUs (AMD EPYC, Intel Xeon).", "a search by a learned potential (OrbMol-v2, with a cheap continuum), with single points and forces by B3LYP-D4 in C-PCM water in PySCF (25 atoms): 411 s on 8 vCPUs (AMD EPYC).", "relaxation of the likeliest forms by B3LYP-D4 in C-PCM water, in PySCF, 2 runs (3 to 7 atoms): 17 to 68 s each on 4 vCPUs (AMD EPYC).", "vibrations by B3LYP-D4 in C-PCM water, in PySCF, 2 runs (3 to 7 atoms): 5 to 59 s each on 4 vCPUs (AMD EPYC).", "def2-TZVPD single points in PySCF, in four functionals in SMD water, and in ωB97M-V also in C-PCM and a vacuum, 10 runs (3 to 26 atoms): 11 to 1,396 s each on 4 vCPUs (AMD EPYC, Intel Xeon).", "vibrations by B3LYP-D4 in C-PCM water, in PySCF, 5 runs (19 to 26 atoms): 238 to 1,105 s each on 16 vCPUs (AMD EPYC, Intel Xeon).", "a search of outer waters by a learned potential (OrbMol-v2, with a cheap continuum), 9 runs (43 to 62 atoms): 357 to 2,112 s each on 32 vCPUs (AMD EPYC, Intel Xeon).", "relaxation with outer waters by B3LYP-D4 in C-PCM water, in PySCF, 8 runs (43 to 61 atoms): 400 to 1,414 s each on 16 vCPUs (AMD EPYC, Intel Xeon).", "def2-TZVPD single points in PySCF, in three functionals in SMD water, 5 runs (43 to 55 atoms): 456 to 1,727 s each on 16 vCPUs (AMD EPYC).", "def2-TZVPD single points in PySCF, in three functionals in SMD water, 4 runs (59 to 62 atoms): 846 to 1,000 s each on 32 vCPUs (AMD EPYC, Intel Xeon).", "vibrations with outer waters by B3LYP-D4 in C-PCM water, in PySCF, 10 runs (43 to 59 atoms): 1,380 to 2,644 s each on 32 vCPUs (AMD EPYC, Intel Xeon).", "a search by a learned potential (OrbMol-v2, with a cheap continuum), with single points and forces by B3LYP-D4 in C-PCM water in PySCF (26 atoms): 741 s on 16 vCPUs (AMD EPYC).", "relaxation with outer waters by B3LYP-D4 in C-PCM water, in PySCF (62 atoms): 1,498 s on 32 vCPUs (AMD EPYC)."]}